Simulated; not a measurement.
{"formula": "InAs", "space_group": "F-43m", "property": "sound speeds, the Debye temperature, and rough estimates of the thermal conductivity", "method": {"name": "Christoffel's equation for sound, starting from the crystal as relaxed in MS2", "program": "VASP 6.6.1", "run_in": "MS2", "by_quantity": ["Debye temperature, longitudinal speed of sound, transverse speed of sound: MS2, from the elastic constants"], "in_general": "The elastic constants, from strained cells in the ground state's own method, give the speeds and the Debye temperature. Cahill's model gives the conductivity of a glass, and Slack's formula a rough one for the crystal, with no scattering calculated and the anharmonicity guessed from Poisson's ratio. In our test on 51 measured crystals, with r²SCAN's elastic constants, Slack's was typically off by a factor of 2.6, either way. The ground state's own program gives the stresses. Our own scripts fit the elastic constants to them, and apply the published formulas."}, "structure": {"cell": {"a": 6.095}, "sites": [["In", "4a", 0, 0, 0], ["As", "4c", 0.25, 0.25, 0.25]], "relaxed_in": "MS2", "starting_structure": "a measured one from the Crystallography Open Database"}, "values": {"longitudinal_sound_speed_of_a_polycrystal_in_km/s": 4.08, "shear_sound_speed_of_a_polycrystal_in_km/s": 2.22, "Debye_mean_of_the_sound_speeds_in_km/s": 2.45, "highest_sound_speed_in_any_direction_in_km/s": 4.34, "lowest_sound_speed_in_any_direction_in_km/s": 1.78, "acoustic_impedance_of_a_polycrystal_in_MRayl": 22.7, "Debye_temperature_from_the_elastic_constants_in_K": 239, "least_lattice_thermal_conductivity_at_300_K_by_Cahill's_model_in_W/(m_K)": 0.49, "lattice_thermal_conductivity_at_300_K_by_Slack's_formula_in_W/(m_K)": null}, "notes_on_the_results": {"notes": ["Sound, from the elastic constants by VASP's MS2: in a polycrystal 4.08 km/s lengthwise and 2.22 in shear, from a bulk modulus of 56.0 GPa, a shear modulus of 27.4 GPa and a density of 5.57 g/cm³. Its acoustic impedance is 22.7 MRayl.", "The three waves' speeds in km/s are 3.78, 2.57 and 2.57 along a. Over all directions they range from 1.78 to 4.34.", "Debye temperature: 239 K, from a mean speed of 2.45 km/s, which is over the single crystal's directions and weights the slowest waves most.", "Cahill's model gives 0.49 W/(m K) at 300 K for the conductivity that its lattice would have as a glass, which is roughly the least that it could have.", "In MS2 it is a metal, whose electrons carry and scatter heat, so Slack's estimate is left out."]}, "run_times": {"this_calculation": ["The learned potential PET-OMat, finite-difference Hessian to precondition DFT's relaxation, 2 runs (2 atoms): 11 s each on 4 vCPUs (AMD EPYC).", "VASP, MS2 relaxation in a fixed cell for the elastic constants, 2 runs (2 atoms, 19×19×19 k-mesh, 3 steps): 7.3 to 10 min each on 16 vCPUs.", "Together these used 4.7 vCPU-hours."]}}